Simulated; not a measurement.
{"formula": "Bi2SeS2", "space_group": "Immm", "property": "a calculation that gave no result", "of": {"calculation": "a search for hops in a learned potential", "settings": {"ion": "S", "by": "interstitial"}}, "method": {"name": "a search for hops in a learned potential, for the crystal as relaxed in r²SCAN+rVV10", "program": "UPET 0.3.1, and the DFT code"}, "notes": ["The remaining notes are on the crystal's structure and ground state.", "The ground state's two gaps alone don't show whether spin–orbit coupling has inverted the bands.", "Without spin–orbit coupling, the gap in r²SCAN+rVV10 of a compound of Pb, Bi or Po can be far wider than the real one, as it is in PbTe and Bi₂Te₃.", "With spin–orbit coupling a gap in r²SCAN+rVV10 is usually too narrow, unless the bands are inverted, so it needn't be nearer the real one than the gap without."], "structure": {"cell": {"a": 4.083, "b": 5.559, "c": 12.976}, "sites": [["Bi", "4i", 0, 0, 0.1607], ["Se", "2b", 0, 0.5, 0.5], ["S", "4j", 0.5, 0, 0.3082]], "relaxed_in": "r²SCAN+rVV10", "starting_structure": "a calculated one from the Alexandria database"}, "ground_state": {"method": "r²SCAN+rVV10", "program": "dft", "energy_above_hull_meV_per_atom": 81, "magnetic_order": "none"}, "notes_on_the_results": {"notes": ["No barrier is given for interstitial S, since the search in the learned potential failed to reach the saddle of a hop that may decide the barrier, and a second search, in PET-OMat, gave no sound path either. So DFT had no sound path to calculate. The search ran in the learned potential PET-MAD, in a supercell of 45 atoms that repeats every 12.2 Å, with the crystal's lattice held. The interstitial and its saddles were then relaxed again in a cell of 270 atoms (21.1 Å), whose energies are given. The potential has no notion of charge. The interstitial can rest in several forms. Form A is at (0.50, 0.19, 0.00), with 1 Se at 2.29 Å and 4 Bi at 2.99 to 3.10 Å (1 atom of Se has moved 1.3 Å). Form B, which is 0.53 eV higher, is a pair of S atoms 2.08 Å apart that share one S site. Form C, which is 0.63 eV higher, is at (0.25, 0.10, 0.44), with 1 Bi at 2.67 Å and 1 S at 2.06 Å (1 atom of Se has moved 1.2 Å). Energies are counted from the interstitial's lowest form. The interstitial's lowest hops are one from form C to form C, of 2.06 Å along a, with its saddle at 0.70 eV; one from form B to form C, in which 2 atoms move together, by 1.28 and 1.25 Å, at 0.75 eV; one from form B to form C, in which 2 atoms move, but not in step, by 2.39 and 1.28 Å, at 0.94 eV; one from form A to form A, of 4.08 Å along a, at 0.95 eV; one from form A to form C, of 1.73 Å, at 0.97 eV. Of 40 candidate hops, 13 were followed to a saddle. The search dropped 9 of the 40 beforehand, for lying over about 5 eV halfway or for sliding to another resting place. As the potential relaxes them, without DFT, the hops that it followed to a saddle cross the crystal along a at 0.94 eV, which is at best an upper limit. That figure doesn't count as a value. Halfway along, and roughly relaxed by the potential in the smaller cell, 2 hops whose saddles weren't reached lie at 0.68 eV and 0.84 eV. The search broke down there, so that is no result. The search was then repeated with PET-OMat as the potential. As the potential relaxes them, without DFT, the hops that it followed to a saddle cross the crystal along a at 0.78 eV. That figure doesn't count as a value. Every barrier, place, length and energy here, but the perfect crystal's, comes from structures that the learned potential relaxed and DFT didn't. Fixed settings of the search for hops, unless a run says otherwise: BFGS relaxes the defect's forms to 0.015 eV/Å or for 150 steps, whichever comes first. Each hop is first relaxed halfway along, in up to 5 of the roomiest ways past the atoms in between. Only hops that may bear on a barrier, and a few more, get a band, by one of those ways. Another way gets one only if its middle lies below that band's top, so a lower way can be missed. A band starts with 5 to 9 images between its ends, and has springs of 1 eV/Å² and the improved tangent. FIRE moves it to 0.3 eV/Å or for 25 steps, and then, with its top image climbing and looser limits for the others, to 0.04 eV/Å or for 80 steps. A band that passes a resting place is split there. A top image that hasn't settled is then moved on its own, by BFGS. A hop is given up if its ends relax to other places, if over 0.12 eV/Å is left on its top image, or if an atom jumps over 2.2 Å between images. In a larger cell BFGS relaxes each form and saddle to 0.01 eV/Å or for 110 steps, with a saddle kept from moving along its unstable mode, or along its band if none is found. It counts as lost there if its fastest atom's distance to one of its 4 nearest neighbours changes by over 0.3 Å. Any band still running 120 minutes into the search is stopped, and so is any relaxation at 180 minutes. Fixed settings of the denser bands in PET-MAD: up to 12 hops that still have no saddle, and may decide the easiest path or the barrier that was asked for, get such bands from two starts, and keep the lower. Those have 7 to 35 images between their ends, whatever number the run has set, and springs of 5 eV/Å². FIRE moves them whole for up to 250 steps, and only then do their top images climb, by BFGS. They are given up 220 minutes into the search, and in this potential the search's other two limits on time are 180 minutes longer than usual. Within one search, any second potential only recalculates the energies, with no atom moved, and its figures aren't given here.", "The remaining notes are on the crystal's structure and ground state.", "Another structure of this formula, one built by analogy with a form of Bi₂Te₂Se, in space group R-3m, lies 39 meV per atom below the crystal."]}, "run_times": {"this_calculation": ["The learned potential PET-MAD, relaxations and nudged elastic bands for an interstitial's hops, then single points of the smaller cell in PET-OMat (46 atoms, at least 13 paths, minima and saddles relaxed again with 271 atoms): 2.5 h on 16 vCPUs (AMD EPYC).", "The learned potential PET-OMat, relaxations and nudged elastic bands for an interstitial's hops, then single points of the smaller cell in PET-MAD (46 atoms, at least 15 paths, minima and saddles relaxed again with 271 atoms): 1.8 h on 16 vCPUs (AMD EPYC).", "Together these used 69 vCPU-hours."]}}